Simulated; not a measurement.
{"formula": "Y8RhAg2", "space_group": "C2/m", "property": "Bader charges", "method": {"name": "r²SCAN, with Bader's analysis of the density", "program": "our DFT code", "known_error": "In our tests on over 100 crystals, our DFT code's and VASP's mean charges of an element differed by 0.01 e in the median, and by about 0.3 e at most, in perchlorates, where our DFT code's match a calculation with all the electrons."}, "notes": ["Sites are numbered by element in the order of the structure's list, and are given only where an element's atoms differ by 0.05 e or more.", "A Bader charge is not an oxidation state: in a salt it's usually smaller, and in an alloy it also counts how the atoms share the space.", "Our own script averages the atoms' charges, and gives any maximum of the density on a bond between two like atoms of a non-metal or metalloid to those atoms.", "Electrons between the atoms, as in an electride, count as an atom's unless the density has a maximum there."], "caution": "The crystal's structure or ground state is in some doubt; see the notes after the results.", "values": {"mean_charges_e": {"Y": 1.12, "Rh": -3.47, "Ag": -2.74}, "charges_of_unlike_sites_e": {"Y1": 0.87, "Y2": 1.31, "Y3": 1.14, "Y4": 1.15}, "mean_basin_volumes_Å3": {"Y": 21.7, "Rh": 44.0, "Ag": 40.8}}, "structure": {"cell": {"a": 17.542, "b": 5.248, "c": 6.824, "beta": 107.63}, "sites": [["Y", "4i", 0.0892, 0, 0.4317], ["Y", "4i", 0.1607, 0, 0.9704], ["Y", "4i", 0.3003, 0, 0.6867], ["Y", "4i", 0.4711, 0, 0.2091], ["Rh", "2a", 0, 0, 0], ["Ag", "4i", 0.316, 0, 0.2803]], "relaxed_in": "r²SCAN", "starting_structure": "a calculated one from the Alexandria database"}, "ground_state": {"method": "r²SCAN", "program": "our DFT code", "energy_above_hull_meV_per_atom": 43, "magnetic_order": "ferromagnetic", "kind_of_order_is_decided_in_this_method": false}, "notes_on_the_results": {"notes": ["The remaining notes are on the crystal's structure and ground state.", "The magnetic order is undecided, since a rougher run with opposed spins, which are slight within the atomic spheres, ended near or below parallel spins and wasn't followed up. DFT often gives a metal weak moments that the real one lacks, so this one's may not be real."]}, "run_times": {"this_property": ["Our DFT code, r²SCAN single point with Bader charges (11 atoms, 320 k-points, spin-polarised): 62 s on 16 vCPUs (AMD EPYC)."]}}